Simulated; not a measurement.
{"formula": "Rb2Cd2PdCl8", "space_group": "C2/m", "property": "spin–orbit splittings at the band edges", "method": {"name": "r²SCAN with spin–orbit coupling", "program": "dft", "known_error": "In our tests on 11 semiconductors with no atom heavier than tellurium, r²SCAN's split-off energies were typically 5% under the measured ones (in Carrier and Wei, arXiv:cond-mat/0403409), while its gaps are usually too narrow, and its spin splittings have had only one test against measurement (Sakano et al., arXiv:1205.3005)."}, "notes": ["The bands, and so the gap, were made self-consistent with spin–orbit coupling, with no atom moved.", "The crystal has an inversion, which with time reversal keeps every level twofold, so no band's spins are split.", "Coordinates of k are in the reciprocal axes of the conventional cell.", "The remaining notes are on the crystal's structure and ground state.", "In our tests on compounds of Rh, Ir, Pd, Pt or Au with oxygen or a halogen, the gap in r²SCAN+rVV10 was typically 30 to 50% narrower than HSE06's, which may itself be too wide."], "values": {"r²SCAN_gap_without_the_coupling_eV": 2.09, "r²SCAN_gap_with_the_coupling_eV": 2.03, "valence_top_at": "zone-boundary point k = (0.5, 0.5, 0)", "conduction_bottom_at": "near k = (0.1, 0.51, −0.04)", "valence_spin_splitting_meV": 0, "valence_spin_splitting_coefficient_α_eV_Å": 0, "conduction_spin_splitting_meV": 0, "conduction_spin_splitting_coefficient_α_eV_Å": 0}, "structure": {"cell": {"a": 11.702, "b": 6.562, "c": 9.146, "beta": 107.83}, "sites": [["Rb", "4i", 0.3869, 0, 0.174], ["Cd", "4i", 0.1299, 0, 0.4106], ["Pd", "2a", 0, 0, 0], ["Cl", "4i", 0.0948, 0, 0.6854], ["Cl", "4i", 0.3493, 0, 0.5082], ["Cl", "8j", 0.1247, 0.2405, 0.1522]], "relaxed_in": "r²SCAN+rVV10", "starting_structure": "a calculated one from the Open Quantum Materials Database"}, "ground_state": {"method": "r²SCAN+rVV10", "program": "dft", "energy_above_hull_meV_per_atom": 35, "magnetic_order": "none"}, "notes_on_the_results": {"notes": ["Without the coupling, the valence edge at the zone-boundary point k = (0.5, 0.5, 0) has three levels within 250 meV. With it, the second pair of levels there lies 192 meV lower than the first, and the third 372 meV lower. The closest fit to one threefold level has a split-off energy of 219 meV. That doesn't count as a value, since without the coupling another level lies only 145 meV beyond them, and may be among those pairs.", "Without the coupling, the conduction edge isn't a threefold level that lies clear of the other bands, so it gets no split-off energy."]}, "run_times": {"this_property": ["r²SCAN single point (13 atoms, 30 k-points): 13 s on 4 vCPUs (Intel Xeon).", "r²SCAN single point (13 atoms, 135 k-points): 8 s on 16 vCPUs (Intel Xeon).", "r²SCAN single point with band energies (13 atoms, 30 k-points, bands at 79 k-points): 14 s on 16 vCPUs (Intel Xeon).", "r²SCAN single point with band energies (13 atoms, 30 k-points, bands at 42 k-points): 27 s on 4 vCPUs (Intel Xeon).", "r²SCAN+SOC single point with band energies (13 atoms, 30 k-points, with a search for the band edges over many further k-points): 26 s on 16 vCPUs (Intel Xeon).", "Together these used 15 vCPU-minutes."]}}